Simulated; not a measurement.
{"formula": "ScAlCO", "space_group": "R-3m", "property": "Bader charges", "method": {"name": "r²SCAN, with Bader's analysis of the density", "program": "our DFT code", "known_error": "In our tests on over 100 crystals, our DFT code's and VASP's mean charges of an element differed by 0.01 e in the median, and by about 0.3 e at most, in perchlorates, where our DFT code's match a calculation with all the electrons."}, "notes": ["Sites are numbered by element in the order of the structure's list, and are given only where an element's atoms differ by 0.05 e or more.", "A Bader charge is not an oxidation state: in a salt it's usually smaller, and in an alloy it also counts how the atoms share the space.", "Our own script averages the atoms' charges, and gives any maximum of the density on a bond between two like atoms of a non-metal or metalloid to those atoms.", "The remaining notes are on the crystal's structure and ground state.", "A real form can lie above another if it is made at high pressure or temperature. DFT can also misrank two forms, as r²SCAN puts rutile above anatase, and hcp Co above bcc."], "structure": {"cell": {"a": 3.27, "c": 30.08}, "sites": [["Sc", "3a", 0, 0, 0], ["Sc", "3b", 0, 0, 0.5], ["Al", "6c", 0, 0, 0.2391], ["C", "6c", 0, 0, 0.1181], ["O", "6c", 0, 0, 0.3002]], "relaxed_in": "r²SCAN", "starting_structure": "a measured one from the Crystallography Open Database"}, "values": {"mean_charges_e": {"Sc": 1.95, "Al": 2.4, "C": -2.81, "O": -1.54}, "charges_of_unlike_sites_e": {"Sc1": 2.12, "Sc2": 1.79}, "mean_basin_volumes_Å3": {"Sc": 8.8, "Al": 4.2, "C": 19.4, "O": 14.0}}, "ground_state": {"method": "r²SCAN", "program": "our DFT code", "energy_above_hull_meV_per_atom": 15, "magnetic_order": "none"}, "notes_on_the_results": {"notes": ["The remaining notes are on the crystal's structure and ground state.", "The crystal lies 15 meV per atom above another structure of this formula, one from the Materials Project in space group P6_3mc.", "At its size, the gap in r²SCAN is typically 20 to 40% too narrow, by our tests, and can be under half the real one."]}, "run_times": {"this_property": ["Our DFT code, r²SCAN single point with Bader charges (8 atoms, 432 k-points): 7 s on 4 vCPUs (AMD EPYC)."]}}